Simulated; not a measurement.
{"formula": "YSc2HfAs4", "space_group": "P2/m", "property": "Bader charges", "method": {"name": "r²SCAN, with Bader's analysis of the density", "program": "our DFT code", "known_error": "In our tests on over 100 crystals, our DFT code's and VASP's mean charges of an element differed by 0.01 e in the median, and by about 0.3 e at most, in perchlorates, where our DFT code's match a calculation with all the electrons."}, "notes": ["A Bader charge is not an oxidation state: in a salt it's usually smaller, and in an alloy it also counts how the atoms share the space.", "Our own script averages the atoms' charges, and gives any maximum of the density on a bond between two like atoms of a non-metal or metalloid to those atoms.", "Electrons between the atoms, as in an electride, count as an atom's unless the density has a maximum there.", "The values leave out spin–orbit coupling."], "values": {"mean_charges_e": {"Y": 1.76, "Sc": 1.66, "Hf": 1.83, "As": -1.73}, "mean_basin_volumes_Å3": {"Y": 14.7, "Sc": 11.2, "Hf": 14.6, "As": 29.4}}, "structure": {"cell": {"a": 6.763, "b": 3.914, "c": 6.787, "beta": 109.34}, "sites": [["Y", "1a", 0, 0, 0], ["Sc", "1e", 0.5, 0.5, 0], ["Sc", "1g", 0.5, 0, 0.5], ["Hf", "1f", 0, 0.5, 0.5], ["As", "2m", 0.2523, 0, 0.7419], ["As", "2n", 0.2587, 0.5, 0.2622]], "relaxed_in": "r²SCAN", "starting_structure": "a calculated one from the Alexandria database"}, "ground_state": {"method": "r²SCAN", "program": "our DFT code", "energy_above_hull_meV_per_atom": 21, "magnetic_order": "none"}, "run_times": {"this_property": ["Our DFT code, r²SCAN single point with Bader charges (8 atoms, 540 k-points): 14 s on 16 vCPUs (AMD EPYC)."]}}